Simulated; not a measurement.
{"formula": "TbB4", "space_group": "P4/mbm", "property": "the elastic constants, and the bulk, shear and Young's moduli", "method": {"name": "small strains, starting from the crystal as relaxed in optB86b-vdW", "program": "VASP 6.6.1", "run_in": "optB86b-vdW", "as_run": ["VASP strained the relaxed crystal, in optB86b-vdW."], "in_general": "The cell is strained slightly along each independent direction, its atoms are relaxed, and the elastic constants are read from the stresses, in the ground state's own method and magnetic order. The moduli are Hill's means for a dense polycrystal at 0 K. They say how a perfect crystal gives at first, and nothing of when it yields or breaks. Our DFT code, VASP or ABINIT gives the forces and stresses, and our own scripts fit the constants to them. Outside our DFT code they also relax the atoms, and they correct VASP's stress for its cutoff.", "caveats": ["Our PAW files hold the 4f electrons of Tb in the core, as those of a trivalent ion, so its 4f moments and levels are left out unless a method treats that shell by name."]}, "notes": ["VASP strained the relaxed crystal, in optB86b-vdW."], "values": {"bulk_modulus_in_GPa": 183, "shear_modulus_in_GPa": 147, "Young's_modulus_in_GPa": 348}, "structure": {"cell": {"a": 7.103, "c": 4.02}, "sites": [["Tb", "4g", 0.1825, 0.6825, 0], ["B", "4e", 0, 0, 0.2029], ["B", "4h", 0.4129, 0.9129, 0.5], ["B", "8j", 0.0388, 0.1763, 0.5]], "relaxed_in": "optB86b-vdW", "starting_structure": "a measured one from the Crystallography Open Database"}, "notes_on_the_results": {"notes": ["Elastic constants in GPa (atoms relaxed under strains of about 2%, x along a and y in the plane of a and b): C₁₁ = 449, C₁₂ = 80.9, C₁₃ = 38.8, C₃₃ = 439, C₄₄ = 116, C₆₆ = 133.", "A polycrystal, by Hill's mean: bulk modulus 183 GPa, shear modulus 147 GPa, Young's modulus 348 GPa, Poisson's ratio 0.18."]}, "run_times": {"this_calculation": ["The learned potential PET-OMat, finite-difference Hessian to precondition DFT's relaxation, 4 runs (20 atoms): 15 to 18 s each on 4 vCPUs (AMD EPYC), summing to 63 s.", "VASP, optB86b-vdW relaxation in a fixed cell for the elastic constants, 4 runs (20 atoms, 896 k-points, 3 steps): 5.9 to 8.9 min each on 32 vCPUs (AMD EPYC), summing to 29 min.", "Together these used 16 vCPU-hours."]}}